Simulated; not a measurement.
{"formula": "Cs3TeSe", "space_group": "P-6", "property": "spin–orbit splittings at the band edges", "method": {"name": "r²SCAN with spin–orbit coupling", "program": "dft", "known_error": "In our tests on 11 semiconductors with no atom heavier than tellurium, r²SCAN's split-off energies were typically 5% under the measured ones (in Carrier and Wei, arXiv:cond-mat/0403409), while its gaps are usually too narrow, and its spin splittings have had only one test against measurement (Sakano et al., arXiv:1205.3005)."}, "notes": ["The bands, and so the gap, were made self-consistent with spin–orbit coupling, with no atom moved.", "The remaining notes are on the crystal's structure and ground state.", "The gap in r²SCAN+rVV10 is typically 20 to 30% too narrow, by our tests."], "structure": {"cell": {"a": 9.563, "c": 5.915}, "sites": [["Cs", "3j", 0.0379, 0.4236, 0], ["Cs", "3k", 0.2806, 0.2441, 0.5], ["Te", "1a", 0, 0, 0], ["Te", "1d", "1/3", "2/3", 0.5], ["Se", "2i", "2/3", "1/3", 0.2966]], "relaxed_in": "r²SCAN+rVV10", "starting_structure": "a calculated one from the Alexandria database"}, "values": {"r²SCAN_gap_without_the_coupling_eV": 1.36, "r²SCAN_gap_with_the_coupling_eV": 1.3, "valence_top_at": "M", "conduction_bottom_at": "A", "valence_spin_splitting_meV": 0, "valence_spin_splitting_coefficient_α_eV_Å": 0.14, "conduction_spin_splitting_meV": 0, "conduction_spin_splitting_coefficient_α_eV_Å": "under 0.05"}, "ground_state": {"method": "r²SCAN+rVV10", "program": "dft", "energy_above_hull_meV_per_atom": 0, "magnetic_order": "none"}, "notes_on_the_results": {"notes": ["Without the coupling, neither edge is a threefold level that lies clear of the other bands, so no split-off energy is given.", "Spins at the valence edge: the band's two branches lie within 1 meV of each other. Near M they part by 2αk, with a linear coefficient α of 0.14 eV Å along [0 0 1] and next to nothing across it. The spins keep mostly to one axis, roughly along [1 −3 0]. Their component along it makes up 94% of their squared length, with each direction of k weighted by its splitting squared. The points that are equivalent to it, or nearly, have other axes, and over them all the share is 47%. Rashba's pattern makes up 27% of the spins' squared length, with the same weights.", "Spins at the conduction edge: the band's two branches lie within 1 meV of each other. Near A they have no splitting that is linear in k, or one with a coefficient under 0.05 eV Å."]}, "run_times": {"this_property": ["r²SCAN single point, 2 runs (10 atoms): 8 s (36 k-points) and 21 s (112 k-points) on 4 vCPUs.", "r²SCAN single point with band energies, 2 runs (10 atoms, 36 k-points): 48 s (bands at 53 k-points) and 71 s (bands at 50 k-points) on 4 vCPUs (Intel Xeon).", "r²SCAN+SOC single point with band energies (10 atoms, 36 k-points, with a search for the band edges over many further k-points): 71 s on 16 vCPUs (Intel Xeon).", "Together these used 29 vCPU-minutes."]}}